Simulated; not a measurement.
{"formula": "Mg3PtCu2", "space_group": "P-3m1", "property": "electric field gradients and quadrupole couplings", "method": {"name": "r²SCAN", "program": "dft", "known_error": "These runs use's own PAW data, which differ from the ground state's."}, "notes": ["The gradients are for atoms at rest. Vzz is the tensor's principal value of largest size. A coupling is the size of eQVzz/h, for the isotope's tabulated quadrupole moment Q (Stone, IAEA, INDC(NDS)-0833, 2021). A site's number counts its element's sites in the structure's order.", "Spin–orbit coupling is left out, which can move the gradients at and beside Pt. In our tests it moved some heavy elements' by next to nothing, and Bi's in Bi₂Se₃ by over half.", "We haven't compared a gradient at Pt with measurement, so the known error doesn't cover it."], "caution": "Some of these results are doubtful; see the notes after them.", "structure": {"cell": {"a": 4.42, "c": 10.839}, "sites": [["Mg", "2c", 0, 0, 0.2497], ["Mg", "2d", "1/3", "2/3", 0.0829], ["Mg", "2d", "1/3", "2/3", 0.583], ["Pt", "2d", "1/3", "2/3", 0.8328], ["Cu", "1a", 0, 0, 0], ["Cu", "1b", 0, 0, 0.5], ["Cu", "2d", "1/3", "2/3", 0.3331]], "relaxed_in": "r²SCAN", "starting_structure": "a calculated one from the Alexandria database"}, "values": {"sites": {"Mg1": {"Vzz_1e21_V_per_m2": 0.53, "asymmetry": 0.0, "isotope": "25Mg", "quadrupole_coupling_size_MHz": 2.57, "highest_NQR_line_MHz": 0.772}, "Mg2": {"Vzz_1e21_V_per_m2": 0.05, "asymmetry": 0.0, "isotope": "25Mg", "quadrupole_coupling_size_MHz": 0.244, "highest_NQR_line_MHz": 0.073}, "Mg3": {"Vzz_1e21_V_per_m2": -0.57, "asymmetry": 0.0, "isotope": "25Mg", "quadrupole_coupling_size_MHz": 2.75, "highest_NQR_line_MHz": 0.824}, "Pt": {"Vzz_1e21_V_per_m2": -1.42, "asymmetry": 0.0, "Vzz_axis": "along c (towards a neighbouring Mg)"}, "Cu1": {"Vzz_1e21_V_per_m2": 0.09, "asymmetry": 0.0, "isotope": "63Cu", "quadrupole_coupling_size_MHz": 0.478, "highest_NQR_line_MHz": 0.239}, "Cu2": {"Vzz_1e21_V_per_m2": 0.35, "asymmetry": 0.0, "isotope": "63Cu", "quadrupole_coupling_size_MHz": 1.85, "highest_NQR_line_MHz": 0.924}, "Cu3": {"Vzz_1e21_V_per_m2": null}}}, "ground_state": {"method": "r²SCAN", "program": "dft", "energy_above_hull_meV_per_atom": 61, "magnetic_order": "none"}, "notes_on_the_results": {"notes": ["In 10²¹ V/m², Vzz comes out as −0.14 (asymmetry 0.00) at Cu3. That isn't given as a value, since it changes much with the k-points.", "At Pt, a coarser mesh of k-points changes the gradient by 15%.", "By Löwdin's projections in the DFT code, Pt's d orbitals hold 9.49 electrons, and dxy + dx²−y² − (dxz + dyz)/2 − dz² is 0.00, with z along the axis of Vzz. These counts move charge from anions to cations, so they compare only between sites with like neighbours, and to about 0.03 electron. A positive imbalance makes Vzz more positive, but uneven p orbitals, which aren't counted, often outweigh it.", "The gradient at Pt is what is left of large parts that cancel.", "At Mg1, Mg2, Mg3, Cu1 and Cu2, a coarser mesh of k-points may change the gradient by up to a quarter, or by 0.04 × 10²¹ V/m² where it is small."]}, "run_times": {"this_property": ["r²SCAN single point with electric field gradients (12 atoms, 1,125 k-points): 54 s on 4 vCPUs (Intel Xeon).", "r²SCAN single point with electric field gradients on a coarser k-mesh as a check (12 atoms, 605 k-points): 63 s on 4 vCPUs (Intel Xeon).", "r²SCAN single point (12 atoms, 605 k-points): 41 s on 4 vCPUs (AMD EPYC).", "Together these used 11 vCPU-minutes."]}}